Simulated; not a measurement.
{"formula": "ScTaFeRu", "space_group": "F-43m", "property": "magnetocrystalline anisotropy and orbital moments", "method": {"name": "r²SCAN with spin–orbit coupling, in the projected form, by second variation, summed by tetrahedra", "program": "dft", "known_error": "On 20 ferromagnetic metals in our tests, given their measured structures and orders, it had the measured easy direction for 16 and the anisotropy constant within a factor of two for 10, but another order can reverse its sign. r²SCAN has no unique form for spins that can tilt. On 60 random magnets with small cells, in the DFT code but with smearing, older PAW data and coarser k-meshes, the spin–orbit part in its multicollinear form, which we trust less, differed from the projected form's by a median of 21%, and had the other sign for 6. In the projected form, second variation came within 10% of self-consistent runs for 56 of the 58 of those that had both."}, "notes": ["With so heavy an element, second variation can be a third off a self-consistent result.", "The anisotropy is for 0 K, and includes the dipolar energy. We haven't tested the orbital moments against measurements.", "The remaining notes are on the crystal's structure and ground state.", "r²SCAN puts the magnetic metals Cr, Fe and Co too low in energy beside many of their compounds, so one that has been made can seem unstable, most of all where that element is among its competing phases.", "r²SCAN can give a metal moments that are too large, or that the real one lacks, and can choose the wrong order."], "values": {"anisotropy_constant_MJ_per_m3": 0.083, "anisotropy_energy_meV_per_magnetic_atom": 0.031, "easy_axis": "c", "direction_is_clear_of_the_k_point_error": true, "orbital_moments_μB": {"spins along c": {"Fe": 0.021, "Ru": 0.002}, "spins along a": {"Fe": 0.018, "Ru": 0.004}}}, "structure": {"cell": {"a": 6.237}, "sites": [["Sc", "4a", 0, 0, 0], ["Ta", "4b", 0.5, 0.5, 0.5], ["Fe", "4c", 0.25, 0.25, 0.25], ["Ru", "4d", 0.75, 0.75, 0.75]], "relaxed_in": "r²SCAN", "starting_structure": "a calculated one from the Alexandria database"}, "ground_state": {"method": "r²SCAN", "program": "dft", "energy_above_hull_meV_per_atom": 89, "magnetic_order": "antiferromagnetic"}, "notes_on_the_results": {"notes": ["In the calculated order, spins are opposed in 2/3 of the Fe–Fe pairs at 4.41 Å and in none at 6.24 Å. The real crystal's pattern can be another.", "Spin–orbit coupling is added to the collinear state by second variation. In r²SCAN the spin moments within atomic spheres are Fe ±0.95, Ru ±0.08 μB.", "The easy axis is c. Spins at right angles to it, along a, cost 0.0313 meV per magnetic atom more, so K = 0.083 MJ/m³, to within about 0.021 from the k-points and how they are summed. The order has less symmetry than the crystal, and this is for the domain whose spins are reversed by the shortest step along [011] and kept by that along [110].", "In meV per magnetic atom, the energy along a less that along c is made of +0.0277 from spin–orbit coupling in second variation with smearing, +0.0055 from removing the smearing and −0.0019 from the dipolar fields between the atoms (without a sample's shape). Half the change in each element's spin–orbit energy is Sc +0.0044, Ta −0.0232, Fe +0.0069, Ru +0.0235. That splits what two elements cause together equally between them, and would add up to the first part if second order were exact. Here the shares add up to +0.0115, which is far from it, so they are at best a rough guide to which element causes the anisotropy.", "Orbital moments are means over a site's atoms, projected on orthogonalised (Löwdin) atomic orbitals, in second variation, and positive where parallel to the atom's spin.", "The dipolar part is summed over the spin density of the run without spin–orbit coupling. It leaves out each atom's field on itself, taking an atom to be all the points that lie nearest to it.", "In its projected form, r²SCAN sees the spin density only along the direction that is being tested, so a tilt of the spins away from that direction has no exchange field.", "By the DFT code's own check, second variation's spin–orbit part may be off even in sign, through terms of higher order in the coupling or too coarse a k-mesh.", "The finest k-mesh has 3,456 points. The directions' energies are summed on it by tetrahedra, which have no smearing but converge more slowly with the k-mesh. The density, the spin and orbital moments and the elements' shares have a Gaussian smearing of 0.1 eV. The PAW data and the cutoff, of 561 eV, are the defaults of the DFT code."]}, "run_times": {"this_property": ["r²SCAN single point (8 atoms, 432 k-points, spin-polarised): 33 s on 4 vCPUs (Intel Xeon).", "NumPy and SciPy, dipolar sum over the spin density: 2 s on 4 vCPUs (Intel Xeon).", "r²SCAN single point with force-theorem magnetic anisotropy, continued from the converged state (8 atoms, 432 k-points, 3,456-point k-mesh for the non-self-consistent bands, spin-polarised): 4.3 min on 4 vCPUs (Intel Xeon).", "Together these used 20 vCPU-minutes."]}}